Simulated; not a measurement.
{"formula": "MgSO4", "space_group": "Cmcm", "property": "point defect", "of": {"defect": "Zn on Mg's site"}, "method": {"name": "DD-RSH-CAM supercell at one k-point, with the atoms held where r²SCAN left them after a search in PBEsol, and corrected for its size", "program": "VASP 6.6.1, with our DFT code for the band gap and the permittivities, and pydefect 0.10.1 for the correction", "known_error": "This sort of defect wasn't checked systematically, but donors' levels deeper than 0.1 eV were 0.4 eV from measured ones on average, and anion vacancies' 0.2 eV."}, "notes": ["Charges from +2 to −2 were calculated, in a supercell of 96 atoms whose images lie 10.4 Å apart. There, at one mean-value k-point, away from Γ, VASP relaxed 15 defect structures with PBEsol, and then, with r²SCAN, the best at each charge that the defect held. A relaxation stops, often at its first step in the second functional, once it is predicted to gain under 4 meV more in the first or 8 meV in the second, and that gain is counted. One that runs out of steps may have up to 50 meV left. The size correction (after Kumagai and Oba) uses a static permittivity of 5.0 to 8.6 by axis.", "An electron that might trap itself beside it wasn't sought. This Zn has no valence electron left to give once the defect's charge is 0, so at +2 the further holes are on the host's atoms, some of which may have formed a new bond. Only the nearest neighbours are listed, so longer bonds may be left out.", "The remaining notes are on the crystal's structure and ground state.", "The gap in r²SCAN is typically 20 to 30% too narrow, by our tests."], "caution": "Some of these results are doubtful; see the notes after them.", "values": {"host_band_gap_eV": 10.7, "stable_charges": null, "transition_levels": [{"charges": "+2/+1", "above_valence_band_eV": null, "below_conduction_band_eV": null}, {"charges": "+1/0", "above_valence_band_eV": null, "below_conduction_band_eV": null}, {"charges": "0/-2", "above_valence_band_eV": 9.14, "below_conduction_band_eV": 1.56}]}, "structure": {"cell": {"a": 5.184, "b": 7.899, "c": 6.464}, "sites": [["Mg", "4a", 0, 0, 0], ["S", "4c", 0, 0.351, 0.25], ["O", "8f", 0, 0.2493, 0.0621], ["O", "8g", 0.2346, 0.4622, 0.25]], "relaxed_in": "r²SCAN", "starting_structure": "a measured one from the Crystallography Open Database"}, "ground_state": {"method": "r²SCAN", "program": "our DFT code", "energy_above_hull_meV_per_atom": 0, "magnetic_order": "none"}, "notes_on_the_results": {"notes": ["VASP then ran DD-RSH-CAM on five of the defect's structures and on the perfect cell, with the atoms held. Those are the states that were stable in r²SCAN or might become so, and the hybrid hasn't tested any other charge. The valence-band top is the perfect cell's highest level, moved by r²SCAN's step from its k-point to the true top, and the gap of 10.7 eV is DD-RSH-CAM's by our DFT code. DD-RSH-CAM's share of exact exchange falls from 100% at short range to 40% at long range, which is the inverse of the crystal's electronic permittivity, and is half way between at 0.3 Å.", "The study in r²SCAN has these doubts. A hole traps itself beside it by 0.89 eV, and in the perfect crystal by 0.91 eV, so the defect hardly binds it, and the energy and levels at a charge of +1 aren't counted. The hybrid ran only on its structures, so a level beside a charge of +1 isn't settled here either.", "As the Fermi level rises through the gap, the defect's charge seems to go from +2 to +1, then 0, then −2. (+2/+1) isn't settled, and came out 0.86 eV above the valence-band top and 9.84 eV below the conduction-band bottom. (+1/0) isn't settled, and came out 1.57 eV above the valence-band top and 9.13 eV below the conduction-band bottom. (0/−2) lies 9.14 eV above the valence-band top and 1.56 eV below the conduction-band bottom. It takes more than one electron at once (negative U), and there the charge −1 lies 0.13 eV higher.", "Counting from the valence-band top, the study from r²SCAN's energies, in HSE06's gap of 7.8 eV, has (+1/0) at 0.89 eV; (0/−1) at 7.04 eV; (−1/−2) at 7.13 eV. That puts (+1/0) 6.90 eV, (0/−1) 0.74 eV and (−1/−2) 0.66 eV below HSE06's conduction-band bottom. That study's energy at a charge of +1 isn't plain r²SCAN's, whose self-interaction tends to spread a carrier. The trapped hole's energy is taken from its orbital, as calculated in the same structure without that carrier. Not all of that study's levels are settled.", "At a charge of 0, it has 6 O at 2.00 to 2.18 Å, where Mg had 6 O at 2.01 to 2.14 Å. At a charge of +1, with one unpaired electron and 77% of the atoms' spin on one O, it has 6 O at 1.96 to 2.26 Å, where Mg had 6 O at 2.01 to 2.14 Å. At a charge of −2, it has 6 O at 2.54 to 2.58 Å, where Mg had 6 O at 2.01 to 2.14 Å. At a charge of +2, it has 5 O at 1.93 to 2.28 Å, where Mg had 6 O at 2.01 to 2.14 Å (of which 1 O is now 2.36 Å away), and lies 0.3 Å off the site.", "At a charge of +2, DD-RSH-CAM leaves a force of 2.4 eV/Å, net of any in the perfect cell, on an atom, so that state might gain up to some tenths of an eV by relaxing. With self-interaction taken out, the study in r²SCAN traps a hole 0.89 eV from the valence-band top, at a charge of +1. Methods can differ by half an eV or more on such a carrier, even on one structure.", "In the study in r²SCAN, the last electron at a charge of −2 is bound hardly more deeply, if at all, than one that traps itself in the perfect crystal, which gains 1.67 eV with its self-interaction avoided. So it may belong or pass to the host, and that charge may not be stable. In our tests on nine oxides of Zn, Cd or main-group metals, DD-RSH-CAM's gap was always wider than the measured one, by 0.7 eV on average. So this gap may be too wide, and levels may lie nearer one edge or both than is given."]}, "run_times": {"this_property": ["Our DFT code, r²SCAN DFPT permittivity and Born charges with their ground state (12 atoms, 72 k-points, further k-points of its own for the field's response): 6 s on 16 vCPUs (AMD EPYC).", "Our DFT code, RPA@r²SCAN dielectric matrix at one q-point with its ground state (12 atoms, 4 k-points, 1,188 empty bands, 150 eV screening cutoff): 15 s on 16 vCPUs (AMD EPYC).", "Our DFT code, DD-RSH-CAM single point (12 atoms, 48 k-points): 15 s on 16 vCPUs (AMD EPYC).", "Our DFT code, DD-RSH-CAM's screened stand-in single point with band energies (12 atoms, 48 k-points, bands at 1 k-point): 18 s on 16 vCPUs (AMD EPYC).", "Our DFT code, r²SCAN single point (12 atoms, 72 k-points): 6 s on 4 vCPUs (AMD EPYC).", "Our DFT code, HSE06 single point with band energies (12 atoms, 48 k-points, bands at 1 k-point): 16 s on 16 vCPUs (AMD EPYC).", "Our DFT code, r²SCAN single point with band energies (12 atoms, 180 k-points, bands at 4 k-points): 10 s on 4 vCPUs (AMD EPYC).", "Our DFT code, r²SCAN DFPT Γ-point phonons, permittivity and Born charges with their ground state (12 atoms, 72 k-points, further k-points of its own for the field's response): 17 s on 16 vCPUs (AMD EPYC).", "pydefect, finite-size charge corrections, 26 runs: 2 to 4 s each on 4 vCPUs, summing to 70 s.", "Its runs, timed or not, include those on the perfect crystal, and the semilocal search for the defect's structures."]}}